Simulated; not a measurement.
{"title": "Ir dissolved in Ni₂Al₃", "series": ["Guests in Ni₂Al₃, on the Al site", "Guests in Ni₂Al₃, on the Ni site", "Ir in intermetallic compounds, on a host atom's site"], "method": "Plane-wave PAW DFT in our DFT code, in a neutral periodic cell of the ideal crystal, of fixed size, at 0 K, with no zero-point energy or spin–orbit coupling. The learned potential PET-MAD-S 1.6 proposed starting structures, and gives none of the values. r²SCAN relaxed them with quicker settings: a 2×2×2 k-mesh, a smearing of 0.2 eV, coarser grids, larger cores for a host's late metals, and plane waves that fade out around 390 eV. r²SCAN's energies are single points at those structures, on a 6×6×6 mesh (interpolated from a coarser one) with that cutoff at 570 eV and a search for lower electronic and magnetic states, and are extrapolated from a smearing of 0.1 eV to none. PBEsol, RPBE and optB86b-vdW gave single points on the coarse mesh, with spin only where r²SCAN has moments and with those structures stretched to each one's own lattice, and take r²SCAN's correction for the mesh.", "definitions": "A solution energy is that of putting one guest atom in the crystal, and is positive where that costs energy. The guest comes from face-centred cubic Ir. A removed host atom goes to a reservoir at either of two limits. Each is where the host meets that pure element (face-centred cubic Ni; face-centred cubic Al) or, if that comes first, where the other element's vacancies cost nothing. Each method has its own limits, which are named as in r²SCAN. These are outer bounds, which ignore antisites, the host's other compounds and any that the guest would form. A relaxation volume is by how much the defect would swell the crystal at a fixed shape (which the bulk modulus also assumes), from the cell's pressure. The strain energy is roughly what that swelling would take off the solution energy, and hasn't been taken off. A route's highest saddle includes the making of any vacancy, and so is its activation energy in equilibrium, along its easiest direction. Routes and sites that aren't listed aren't compared, and may be lower.", "known_errors": "These solution energies haven't been checked against measurements. In compounds, activation energies were on average 51% off the measured ones, and 9 of 10 were too high. That misses our mark for the values. In tests, a final mesh 1.6 times as dense moved 9 solution energies by 0.03 eV on average (0.9% of their size, and 0.06 eV at most). Cells of twice the size moved 15 solution energies by 0.05 eV on average (1.4% of their size, and 0.19 eV at most). VASP in our DFT code's place moved 9 solution energies by 0.01 eV on average (0.3% of their size, and 0.03 eV at most).", "doubts": ["Some of these results are doubtful; see the notes after them."], "host": {"name": "Ni₂Al₃", "structure": "Ni₂Al₃ type", "space_group": "P-3m1 (164)", "r²SCAN lattice constants, Å": [4.005, 4.005, 4.869], "r²SCAN bulk modulus, GPa": 145, "supercell": "90 sites, at least 11.96 Å from their images", "formation energy, eV per atom": {"r²SCAN": -0.64, "PBEsol": -0.62, "RPBE": -0.6, "optB86b-vdW": -0.62}, "r²SCAN mean Bader charges, e": {"Ni": -2.75, "Al": 1.83}, "r²SCAN chemical potentials, in eV from the pure elements'": {"Ni-rich": {"Ni": 0.0, "Al": -1.07}, "Al-rich": {"Ni": -1.6, "Al": 0.0}}}, "sites": {"on the Ni site": {"solution energy, eV": {"against pure Ni": {"r²SCAN": -0.55, "PBEsol": -0.29, "RPBE": -0.46, "optB86b-vdW": -0.36}, "Ni-rich": {"r²SCAN": -0.55, "PBEsol": -0.29, "RPBE": -0.46, "optB86b-vdW": -0.36}, "Al-rich": {"r²SCAN": -2.15, "PBEsol": -1.84, "RPBE": -1.95, "optB86b-vdW": -1.91}}, "agreement": "r²SCAN, PBEsol, RPBE and optB86b-vdW put its value against pure Ni from -0.55 to -0.29 eV, a spread of 47% of r²SCAN's value.", "in r²SCAN": {"guest's nearest atoms' distances, Å": {"Al": [2.46, 2.47, 2.47, 2.47, 2.5, 2.54, 2.54, 2.54], "Ni": [2.76, 2.76, 2.76]}, "guest's Bader charge, e": -4.4, "guest's Bader volume, Å³": 33.5, "guest's moment, μB": 0.0, "relaxation volume, Å³": 6.4, "those distances in the perfect crystal, Å": {"Al": [2.42, 2.42, 2.42, 2.42, 2.44, 2.52, 2.52, 2.52], "Ni": [2.72, 2.72, 2.72]}, "guest's distance from the site, Å": 0.02, "largest move of a host atom, Å": 0.05, "strain energy of the fixed cell, eV": 0.02, "atoms around the guest (x y z from it, Å)": "Al 0.00 0.00 2.46; Al 2.04 1.18 -0.73; Al -2.04 1.18 -0.73; Al 0.00 -2.36 -0.73; Al 0.00 0.00 -2.50; Al 2.03 -1.17 0.99; Al 0.00 2.34 0.99; Al -2.03 -1.17 0.99; Ni 2.03 -1.17 -1.47; Ni -2.03 -1.17 -1.47; Ni 0.00 2.34 -1.47"}}, "on the Al site": {"solution energy, eV": {"against pure Al": {"r²SCAN": 1.33, "PBEsol": 1.32, "RPBE": 1.18, "optB86b-vdW": 1.29}, "Ni-rich": {"r²SCAN": 0.27, "PBEsol": 0.29, "RPBE": 0.19, "optB86b-vdW": 0.26}, "Al-rich": {"r²SCAN": 1.33, "PBEsol": 1.32, "RPBE": 1.18, "optB86b-vdW": 1.29}}, "agreement": "r²SCAN, PBEsol, RPBE and optB86b-vdW put its value against pure Al from 1.18 to 1.33 eV, a spread of 11% of r²SCAN's value.", "in r²SCAN": {"guest's nearest atoms' distances, Å": {"Ni": [2.51, 2.54, 2.55, 2.55, 2.55], "Al": [2.6, 2.6, 2.6, 2.82, 2.82, 2.82]}, "guest's Bader charge, e": -1.76, "guest's Bader volume, Å³": 24.8, "guest's moment, μB": 0.0, "relaxation volume, Å³": 0.3, "those distances in the perfect crystal, Å": {"Ni": [2.42, 2.44, 2.52, 2.52, 2.52], "Al": [2.73, 2.73, 2.73, 2.88, 2.88, 2.88]}, "guest's distance from the site, Å": 0.04, "largest move of a host atom, Å": 0.11, "strain energy of the fixed cell, eV": 0.0, "atoms around the guest (x y z from it, Å)": "Ni 0.00 0.00 2.51; Ni 0.00 0.00 -2.54; Ni -2.01 1.16 -1.06; Ni 2.01 1.16 -1.06; Ni 0.00 -2.32 -1.06; Al -1.91 1.10 1.38; Al 0.00 -2.20 1.38; Al 1.91 1.10 1.38; Al 0.00 2.29 -1.66; Al -1.98 -1.14 -1.66; Al 1.98 -1.14 -1.66", "each Wyckoff site's energy over the lowest, with the quicker settings, eV": [["1a", 0.92], ["2d", 0.0]]}}}, "compared": {"Ni-rich": {"lowest of these sites": {"r²SCAN": "Ni site", "PBEsol": "Ni site", "RPBE": "Ni site", "optB86b-vdW": "Ni site"}, "each route's highest saddle over the guest on its lowest site, eV": {"by Ni vacancies": {"r²SCAN": 5.19, "PBEsol": 5.02, "RPBE": 4.77, "optB86b-vdW": 4.88}, "by Al vacancies": {"r²SCAN": 4.15, "PBEsol": 3.74, "RPBE": 3.43, "optB86b-vdW": 3.53}}, "lowest of these routes": {"r²SCAN": "by Al vacancies", "PBEsol": "by Al vacancies", "RPBE": "by Al vacancies", "optB86b-vdW": "by Al vacancies"}}, "Al-rich": {"lowest of these sites": {"r²SCAN": "Ni site", "PBEsol": "Ni site", "RPBE": "Ni site", "optB86b-vdW": "Ni site"}, "each route's highest saddle over the guest on its lowest site, eV": {"by Ni vacancies": {"r²SCAN": 3.59, "PBEsol": 3.46, "RPBE": 3.29, "optB86b-vdW": 3.34}, "by Al vacancies": {"r²SCAN": 7.88, "PBEsol": 7.37, "RPBE": 6.9, "optB86b-vdW": 7.13}}, "lowest of these routes": {"r²SCAN": "by Ni vacancies", "PBEsol": "by Ni vacancies", "RPBE": "by Ni vacancies", "optB86b-vdW": "by Ni vacancies"}}}, "notes_on_the_results": {"doubts": ["The route by Al vacancies has doubts, which its own record lists."]}, "run_times": ["r²SCAN relaxation of the perfect supercell, in our DFT code (90 atoms): 26 s on 16 vCPUs (AMD EPYC).", "r²SCAN single points at the full cutoff, on the fine mesh with a search for lower electronic states, and on the coarse mesh, in our DFT code, 3 runs (90 atoms): 26 to 33 s each on one H100.", "single points in PBEsol, RPBE, optB86b-vdW, in our DFT code, 3 runs (90 atoms): 12 to 13 s each on one H100.", "relaxations of a reference crystal or molecule in each functional, in our DFT code, 8 runs (1 to 5 atoms): 6 to 53 s each on 8 vCPUs (AMD EPYC, AMD EPYC 9755).", "a search for single sites' forms with the learned potential PET-MAD-S 1.6, which only proposes structures, 2 runs (90 atoms): 51 to 175 s each on 4 vCPUs (AMD EPYC, Intel Xeon).", "r²SCAN relaxations of one site, in our DFT code, 2 runs (90 atoms): 84 to 147 s each on 8 vCPUs (AMD EPYC 9755)."]}